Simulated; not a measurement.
{"formula": "Ba2ScTiS6", "space_group": "R-3m", "property": "relaxed structure and formation energy", "method": {"name": "r²SCAN", "program": "dft", "known_error": "On compounds other than oxides and halides in our tests, it missed measured formation enthalpies by 0.06 eV per atom and volumes by 1.6% on average. Its competing phases and elements may have used any of our builds. Put on one zero, their energies agreed within 0.13 meV per atom in nine of ten, but about one magnetic run in fifty ended in another state."}, "notes": ["A learned potential took the relaxation's first steps, and DFT finished it. No distortion of lower symmetry was looked for, except any that an order of spins or orbitals brings, so the crystal may be unstable against one.", "The hull is built from a list of measured and predicted phases of these elements, in the same method. Most of those were relaxed by a learned potential and then loosely by DFT, which in a few left the potential's cell as it was.", "In our tests the cohesive energies of 22 transition metals missed by 0.4 eV per atom on average, and a compound carries its elements' errors in proportion.", "The states at the Fermi level are averaged over about 0.1 eV.", "A label such as Ba1 counts that element's sites, in the structure's order.", "The formation energy is relative to bcc Ba, hcp Sc (ferromagnetic in r²SCAN, unlike the real metal; the moments lower that metal by about 40 meV per Sc atom), ω-Ti (lower in r²SCAN than its usual form) and orthorhombic S₈.", "Our list of phases has no other structure of this formula, so none was compared."], "structure": {"cell": {"a": 6.873, "c": 35.15}, "sites": [["Ba", "6c", 0, 0, 0.124], ["Ba", "6c", 0, 0, 0.2895], ["Sc", "3a", 0, 0, 0], ["Sc", "3b", 0, 0, 0.5], ["Ti", "6c", 0, 0, 0.4131], ["S", "18h", 0.1641, 0.8359, 0.6248], ["S", "18h", 0.1661, 0.8339, 0.4551]], "relaxed_in": "r²SCAN", "before_relaxation": {"source": "a calculated one from the Alexandria database", "space_group": "R-3m", "cell": {"a": 6.887, "c": 35.377}, "sites": [["Ba", "6c", 0, 0, 0.123], ["Ba", "6c", 0, 0, 0.2896], ["Sc", "3a", 0, 0, 0], ["Sc", "3b", 0, 0, 0.5], ["Ti", "6c", 0, 0, 0.4132], ["S", "18h", 0.1642, 0.8358, 0.6247], ["S", "18h", 0.1664, 0.8336, 0.4551]]}}, "values": {"formation_energy_eV_per_atom": -1.938, "energy_above_hull_meV_per_atom": 104, "cohesive_energy_eV_per_atom": 4.99, "band_gap_eV": 0.0, "states_at_fermi_level_per_eV_per_atom": 0.52, "unenhanced_sommerfeld_coefficient_mJ_per_K2_per_mol_of_atoms": 1.23, "density_g_per_cm3": 3.88, "volume_Å3_per_atom": 23.96, "magnetic_order": "none", "dimensions_of_bonding": 3, "is_polar": false, "nearest_neighbours_Å": {"Ti–S": 2.36, "Sc–S": 2.49, "Ba–S": 3.38}, "neighbours": {"Ba1": "12 S (6 at 3.44, 3 at 3.52 and 3 at 3.67 Å) [BaS₁₂ anticuboctahedron]", "Ba2": "12 S (3 at 3.38, 6 at 3.44 and 3 at 3.59 Å) [BaS₁₂ cuboctahedron]", "Sc1": "6 S at 2.49 Å [ScS₆ octahedron]", "Sc2": "6 S at 2.53 Å and 2 Ti at 3.06 Å [ScS₆ octahedron, angles 85 to 95°]", "Ti": "6 S (3 at 2.36 and 3 at 2.47 Å) and 1 Sc at 3.06 Å [TiS₆ octahedron]", "S1 and S2": "1 Ti at 2.36 to 2.47 Å, 1 Sc at 2.49 to 2.53 Å (Ti–S–Sc 75 to 178°) and 4 Ba at 3.38 to 3.67 Å"}, "lowest_mixture_of_other_formulas": [{"formula": "BaTiS3", "space_group": "Cc", "share_of_atoms": 0.375, "formation_energy_eV_per_atom": -1.951, "structure_is_from": "Alexandria"}, {"formula": "BaSc2S4", "space_group": "Pnma", "share_of_atoms": 0.35, "formation_energy_eV_per_atom": -2.314, "structure_is_by_analogy": true}, {"formula": "Ba2TiS4", "space_group": "Pnma", "share_of_atoms": 0.175, "formation_energy_eV_per_atom": -2.123, "structure_is_from": "the Materials Project"}, {"formula": "BaS3", "space_group": "P-42_1m", "share_of_atoms": 0.1, "formation_energy_eV_per_atom": -1.282, "structure_is_from": "the Materials Project"}], "energy_above_that_mixture_meV_per_atom": 104}, "notes_on_the_results": {"notes": ["Through its 12 S, Ba1 shares faces with 7 Ba, 4 Sc and 3 Ti, and corners with 9 Ba and 3 Ti. Through its 12 S, Ba2 shares faces with 7 Ba, 3 Sc and 4 Ti, and corners with 9 Ba and 3 Sc. Through its 6 S, Sc1 shares faces with 8 Ba, and corners with 6 Ti. Through its 6 S, Sc2 shares faces with 6 Ba and 2 Ti, and corners with 6 Ba. Through its 6 S, Ti shares faces with 7 Ba and 1 Sc, and corners with 3 Ba and 3 Sc.", "No lower state came from starting with parallel or opposed spins."]}, "run_times": {"relaxation_and_ground_state": ["The learned potential PET-MAD, first guess at the structure, which DFT may not use (20 atoms): 8 s on 4 vCPUs (AMD EPYC).", "r²SCAN single point, 2 runs (20 atoms): 14 s (75 k-points, light settings) and 23 s (25 k-points, spin-polarised) on 4 vCPUs (Intel Xeon).", "r²SCAN single point, 10 runs (20 atoms): from 6 s (196 k-points) to 32 s (75 k-points, spin-polarised, light settings) on 16 vCPUs, summing to 2.3 min.", "r²SCAN relaxation (20 atoms, 108 k-points, 6 steps): 8 s on 16 vCPUs (AMD EPYC).", "r²SCAN single point with band energies (20 atoms, 108 k-points, bands at 68 k-points): 21 s on 16 vCPUs (Intel Xeon).", "Together these used 47 vCPU-minutes."]}}